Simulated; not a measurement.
{"formula": "MgVP2O7", "space_group": "C2", "property": "band gap and magnetic moments under pressure", "method": {"name": "r²SCAN+U (U = 1 eV on V), from cells of slightly less and more volume with the shape and atoms relaxed, at 0 K", "program": "dft", "known_error": "In our tests of r²SCAN on nine mostly stiff crystals without moments, the gap's dE/d ln V was on average 1.0 eV from the measured one and its dE/dP 7 meV per GPa, though a soft crystal's error per GPa can be many times that, and those tests say nothing of a magnet's slopes."}, "notes": ["The remaining notes are on the crystal's structure and ground state.", "In our tests on oxides, the gap in r²SCAN with a U missed measured ones by 0.5 eV on average, and was about as often too wide as too narrow.", "r²SCAN+U can choose the wrong magnetic order, or give one to a crystal that really has none."], "caution": "The crystal's structure or ground state is in some doubt; see the notes after the results.", "values": {"gap_slope_with_pressure_meV_per_GPa": 11.4, "gap_slope_with_log_volume_eV": -1.47, "least_direct_gap_slope_with_log_volume_eV": -1.64, "log_moment_slope_with_log_volume": 0.03, "hydrostatic_bulk_modulus_GPa": 130}, "structure": {"cell": {"a": 6.501, "b": 8.413, "c": 4.5, "beta": 102.06}, "sites": [["Mg", "2a", 0, 0, 0], ["V", "2a", 0, 0.3747, 0], ["P", "4c", 0.2202, 0.6866, 0.4085], ["O", "2b", 0, 0.6782, 0.5], ["O", "4c", 0.1249, 0.1854, 0.2869], ["O", "4c", 0.223, 0.8391, 0.2255], ["O", "4c", 0.2371, 0.5378, 0.2231]], "relaxed_in": "r²SCAN+U (U = 1 eV on V)", "starting_structure": "a calculated one from the Open Quantum Materials Database"}, "ground_state": {"method": "r²SCAN+U", "program": "dft", "energy_above_hull_meV_per_atom": 19, "band_gap_eV": 3.26, "magnetic_order": "antiferromagnetic"}, "notes_on_the_results": {"notes": ["With 2% less and more volume (steps of 0.02 in ln V), and the shape and atoms relaxed, in the same magnetic order, the pressure changes by +2.71 and −2.48 GPa, which is a bulk modulus of 130 GPa. Each 1% of volume changes a by 0.32%, b by 0.42% and c by 0.29%, and the angles too.", "The r²SCAN+U gap changes by +29 meV when squeezed and by −30 meV when stretched, so dE/d ln V is −1.47 eV and dE/dP is 11.4 meV per GPa.", "The least direct gap changes by +32 meV when squeezed and by −34 meV when stretched, so its dE/d ln V is −1.64 eV and its dE/dP is 12.7 meV per GPa.", "The integral of the spin density's size, which is 0.28 μB per atom, changes by −0.06% when squeezed and by +0.06% when stretched, so d ln m/d ln V is 0.03.", "The remaining notes are on the crystal's structure and ground state.", "Another structure of this formula, one from the Materials Project in space group P2_1/c, lies 10 meV per atom below the crystal."]}, "run_times": {"this_property": ["r²SCAN+U relaxation in a fixed cell, 7 runs (22 atoms, 144 k-points, spin-polarised): from 27 s (2 steps) to 54 s (6 steps) on 16 vCPUs (AMD EPYC), summing to 5.0 min.", "r²SCAN+U single point with band energies, 3 runs (22 atoms, 144 k-points, bands at 46 k-points, spin-polarised): 22 to 29 s each on 16 vCPUs (AMD EPYC), summing to 73 s.", "Together these used 99 vCPU-minutes."]}}